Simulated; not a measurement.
{"formula": "ThAuSi", "space_group": "P-6m2", "property": "dilute substitutional solute", "of": {"solute": "Ga"}, "method": {"name": "r²SCAN supercell, relaxed in a fixed cell and corrected for its strain", "program": "dft", "known_error": "In pure non-magnetic metals, plain r²SCAN missed 22 measured heats of solution by 0.13 eV on average and up to 0.5, 32 changes of volume by 0.6 Å³ and up to 3.8, with transition metals' the worst, and 18 bindings with a vacancy by 0.07 eV and up to 0.2, and all three heats at saturation were 0.3 to 0.7 eV too high; no compound was checked."}, "notes": ["One atom of Ga took the place of one of Au or Si or Th in a supercell of 48 atoms that repeats every 11.2 Å, and the atoms were relaxed in the fixed cell. Each of three unlike sites was calculated.", "The values leave out spin–orbit coupling."], "values": {"replaces": "Au", "heat_of_solution_from_its_element_eV": -0.89, "chemical_potential_of_the_replaced_atom_for_that_heat_from_its_element_eV": -1.08, "heat_of_solution_at_saturation_eV": -0.03, "change_of_volume_Å3_per_solute_atom": -3.7}, "structure": {"cell": {"a": 4.285, "c": 4.202}, "sites": [["Th", "1a", 0, 0, 0], ["Au", "1d", "1/3", "2/3", 0.5], ["Si", "1f", "2/3", "1/3", 0.5]], "relaxed_in": "r²SCAN", "starting_structure": "a measured one from the Crystallography Open Database"}, "ground_state": {"method": "r²SCAN", "program": "dft", "energy_above_hull_meV_per_atom": 0, "magnetic_order": "none"}, "notes_on_the_results": {"notes": ["Its heat of solution on Au is −0.89 eV, counted from α-Ga (space group Cmce), so dissolving it gives off heat. That is for the growth of the host that favours the solute most, with a chemical potential, counted from the element at 0 K, of −1.08 eV for Au, in equilibrium with solid Th₃Au₂Si₄ from Alexandria and solid Th₃Si₂ from the Materials Project. The heat would be −0.80 eV on Si and 1.13 eV on Th, in the growth that favours each. So those differences needn't be site preferences. The Ga prefers the site of Au to that of Si by 0.31 eV where the host is grown poorest in Au, the site of Au to that of Si by 0.02 eV where it is poorest in Si, and the site of Au to that of Si by 0.21 eV where it is poorest in Th. At saturation the heat on Au is −0.03 eV, with chemical potentials, counted from the elements at 0 K, of −0.33 eV for Ga and −0.55 eV for Au, in equilibrium with solid Th₃Au₂Si₄ from Alexandria and solid ThGa₂ from the Materials Project. That heat depends on how stable solid Th₃Au₂Si₄ really is, for which only a predicted structure was used. With little or no cost even then, it may dissolve far beyond the dilute limit, or form a compound that isn't listed.", "With the Ga on Au, relaxing moves the nearest atoms: 3 Si by 0.02 Å inwards. The Ga stays on the site, and as nearest neighbours has 3 Si at 2.45 Å. By the cell's stress and the host's bulk modulus, each atom of Ga would shrink the crystal by 3.7 Å³, or 17% of a mean atom's volume. This state has no moments, and no run started with one on the solute.", "On Si the Ga would change the volume by +3.3 Å³, and has 3 Au at 2.55 Å. On Th it would change the volume by −4.2 Å³, ends 1.30 Å off the site, and has 2 Si at 2.61 Å and 4 Au at 2.88 Å.", "No site between the atoms was calculated. Each cell was relaxed again after the Ga had been pushed 0.3 Å off its place, so that no symmetry could hold it. That lowered the cell's energy by 0.03 eV for the lone Ga on Si and 0.22 eV for the lone Ga on Th, and the results above are for those forms. A lower form may still have been missed. Zero-point motion and the entropy of vibrations are left out."]}, "run_times": {"this_property": ["Choice of a supercell: 2 s on 16 vCPUs (Intel Xeon).", "r²SCAN single point, 3 runs (3 atoms, 2,000 k-points): 15 to 29 s each on 4 vCPUs, summing to 68 s.", "r²SCAN single point, 6 runs (48 atoms, 5×5×5 k-mesh): 60 s to 9.5 min each on 16 vCPUs, summing to 20 min.", "r²SCAN relaxation in a fixed cell, 11 runs (48 atoms, 16 k-points): from 22 s (4 steps) to 2.5 min (5 steps) on 16 vCPUs, summing to 9.7 min.", "Together these used 7.9 vCPU-hours.", "Its runs, timed or not, include those on the perfect crystal, but not any shared ones behind its elements' energies and its competing phases."]}}